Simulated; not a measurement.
{"formula": "Ti2Co2PdAl5", "space_group": "P4/mbm", "property": "optical response and colour of a metal", "method": {"name": "r²SCAN", "program": "dft", "known_error": "In our tests on 21 metals, its reflectance near 633 nm missed the measured one by 4 percentage points in the median, but by 19 to 28 in copper, TiN and AuAl₂, and in an earlier test by 38 in VN."}, "notes": ["The spectrum is that of independent particles, without local fields or spin–orbit coupling. The free electrons' damping isn't calculated, but taken as 0.1 eV. The transitions between bands are smeared by 0.1 eV, and their lifetimes, which would smooth peaks and dips, are left out.", "A reflectance is a flat surface's at normal incidence, and the colour is that of its mirror reflection in daylight. They and ε are means over polarisations. The film is free-standing and has that mean ε, and the sunlight is AM1.5G. The sphere is far smaller than the wavelength, and a value for a range is a mean over photon energy.", "The lowest plasmon is taken as the first energy at which ε₁ rises through zero with an ε₂ under 2, or under 5 if that zero is sharp. The strongest peak of energy loss can lie far higher. Over 8 eV ε₁ often grazes zero, so the plasmon can be many eV wide, and another zero could have counted. Its energy hasn't been tested against measurement.", "The remaining notes are on the crystal's structure and ground state.", "r²SCAN puts the magnetic metals Cr, Fe and Co too low in energy beside many of their compounds, so one that has been made can seem unstable, most of all where that element is among its competing phases."], "values": {"unscreened_plasma_energy_of_free_electrons_eV": 3.05, "least_unscreened_plasma_energy_over_polarisations_eV": 2.98, "polarisation_of_plasmon_and_onset": "none, as they are those of the mean ε", "lowest_plasmon_eV": 17.06, "interband_onset_eV": null, "reflectance_percent": {"450 nm": 46, "550 nm": 55, "633 nm": 57, "650 nm": 58}, "permittivity_at_633_nm": {"ε1": -2.2, "ε2": 20}, "interband_ε2": {"0.5 eV": 49, "0.75 eV": 41, "1 eV": 48, "1.25 eV": 39, "1.5 eV": 33, "2 eV": 19, "3 eV": 15, "5 eV": 9.4}, "plasmonic_quality_−ε1/ε2_at_633_nm": 0.11, "colour_CIELAB": {"L*": 78, "a*": 0, "b*": 7, "C*": 7}, "sunlight_absorbed_by_an_opaque_piece_percent": 42, "daylight_through_a_10_nm_film_percent": 25, "width_of_hyperbolic_range_eV": 0.0, "absorption_of_a_small_sphere_in_water_um2_per_um3": {"400 to 700 nm": 15, "700 to 1350 nm": 4.0}, "mean_interband_ε2_from_800_to_2500_nm": 42}, "structure": {"cell": {"a": 8.56, "c": 3.88}, "sites": [["Ti", "4g", 0.1727, 0.6727, 0], ["Co", "4g", 0.3835, 0.8835, 0], ["Pd", "2a", 0, 0, 0], ["Al", "2c", 0, 0.5, 0.5], ["Al", "8j", 0.0731, 0.2072, 0.5]], "relaxed_in": "r²SCAN", "starting_structure": "a calculated one from the Alexandria database"}, "ground_state": {"method": "r²SCAN", "program": "dft", "energy_above_hull_meV_per_atom": 106, "magnetic_order": "none"}, "notes_on_the_results": {"notes": ["The free electrons' plasma energy is 3.05 eV (3.0 across c and 3.2 along c). The mean ε₁ first rises through zero at 0.54 eV, but with an ε₂ of 52 that is too damped to count as a plasmon. The lowest zero that is sharp, or has little loss, is the plasmon at 17.06 eV.", "Up to 8 eV, the mean ε₂ of the transitions between bands has a local peak of 49 at 1.0 eV. It is already over 1 at 0.3 eV, the lowest energy that is looked at, so no onset is given. A clear window, in which it stays under 1 just above the plasmon, is looked for only where the plasmon lies under 5 eV.", "At 633 nm, by axis, ε is −5.0 + 18i across c and 3.4 + 23i along c. Depending on the polarisation, it reflects 58% across c and 53% along c, a contrast of 5 points.", "The absorption of a small sphere of it in water has no strong, clear peak between 0.5 and 5 eV, but rises to 53 μm² per μm³ by 5 eV. The sphere's plasmon needs ε₁ near −3.5 and a small ε₂.", "From 2.48 eV to 3.50 eV, ε₁ is negative for one polarisation and positive for another, and that is the widest of several such stretches. But to count as hyperbolic it has to be larger in size than ε₂ in both, and no such range is 0.05 eV wide. Within that stretch it comes nearest at 3.00 eV, where ε is 3.1 + 15i across c and −2.1 + 17i along c."]}, "run_times": {"this_property": ["r²SCAN single point with independent-particle optics (20 atoms, 275 k-points, 231 bands, k·p interpolation between the k-points): 6.3 min on 4 vCPUs (Intel Xeon)."]}}